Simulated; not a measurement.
{"series": "elimination from an adsorbed fragment, as the cover of the other sites changes (reaction: SnH₂* → Sn* + H₂(g); crystal: Ge; face: (001)-2×1; bridging neighbouring atoms of two dimers in one row (Ge and Ge))", "what_changes": "the cover of the other sites", "about": "These values are gathered from the members' own records, and the series may have further members that aren't given here. A pair of members is compared in the methods that have both. The methods disagree on it if two put it in opposite orders, each by more than any stated margin, and it's otherwise too close to tell if one is within that margin. Signs are counted likewise. A percentage is null where the mean size is within the margin. Agreement between methods doesn't show that they're right.", "quantities": [{"quantity": "the barrier from the lowest earlier minimum on the surface to the saddle, in eV", "methods_and_checks": [{"for": ["H"], "about": "Plane-wave PAW DFT on slabs in the DFT code, with no zero-point terms. A learned potential proposed the structures, r²SCAN+rVV10 converged them, and any other method is a single point on those. This sort of step hasn't been checked against measurements. Where 17 of our saddles' energies from the gas were set against experiments, mostly for small molecules on silicon and metals, r²SCAN+rVV10 was off by 0.38 eV on average (70% of their mean size), and too low in 16. On the same structures the error was 0.30 eV (55%) in rev-vdW-DF2, 0.28 eV (51%) in RPBE. RPBE has no dispersion term, so can put a state that dispersion binds, as it does a large adsorbed molecule, far too high. The methods' agreement is therefore also counted without it. A value “on a cluster” is a hybrid's on the slab, corrected to the named method on a cluster that is cut from it, and so isn't independent of that hybrid's."}, {"for": ["none"], "about": "Plane-wave PAW DFT on slabs in the DFT code, with no zero-point terms. A learned potential proposed the structures, r²SCAN+rVV10 converged them, and any other method is a single point on those. This sort of step hasn't been checked against measurements. Where 17 of our saddles' energies from the gas were set against experiments, mostly for small molecules on silicon and metals, r²SCAN+rVV10 was off by 0.38 eV on average (70% of their mean size), and too low in 16. On the same structures the error was 0.30 eV (55%) in rev-vdW-DF2, 0.28 eV (51%) in RPBE. RPBE has no dispersion term, so can put a state that dispersion binds, as it does a large adsorbed molecule, far too high. The methods' agreement is therefore also counted without it."}], "members": [{"member": "H", "note": "Its own record lists a doubt.", "r²SCAN+rVV10": 1.56, "CCSD(T) on a cluster": 1.7, "HSE06-D3(BJ)": 1.67, "rev-vdW-DF2": 1.39, "RPBE": 1.48, "ωB97M-V on a cluster": 1.85}, {"member": "none", "note": "Its own record lists a doubt. In its lowest product a fragment is also bonded to a further atom of the surface, and other members may have missed such a form.", "r²SCAN+rVV10": 0.89, "HSE06-D3(BJ)": 0.94, "rev-vdW-DF2": 0.74, "RPBE": 0.8}], "agreement": {"margin": 0.03, "all methods but CCSD(T) on a cluster and RPBE and ωB97M-V on a cluster": {"on_each_member's_sign": {"agree": 2, "disagree": 0}, "on_each_pair's_order": {"agree": 1, "disagree": 0}}, "all methods": {"on_each_member's_sign": {"agree": 2, "disagree": 0}, "on_each_pair's_order": {"agree": 1, "disagree": 0}}, "HSE06-D3(BJ) against r²SCAN+rVV10": {"on_each_member's_sign": {"agree": 2, "disagree": 0}, "on_each_pair's_order": {"agree": 1, "disagree": 0}, "mean_difference": 0.08, "mean_absolute_difference_as_percent_of_the_mean_size": 6.5, "mean_absolute_difference_in_changes_between_members_as_percent_of_their_mean_size": 9.0}, "rev-vdW-DF2 against r²SCAN+rVV10": {"on_each_member's_sign": {"agree": 2, "disagree": 0}, "on_each_pair's_order": {"agree": 1, "disagree": 0}, "mean_difference": -0.16, "mean_absolute_difference_as_percent_of_the_mean_size": 13.1, "mean_absolute_difference_in_changes_between_members_as_percent_of_their_mean_size": 3.0}, "RPBE against r²SCAN+rVV10": {"on_each_member's_sign": {"agree": 2, "disagree": 0}, "on_each_pair's_order": {"agree": 1, "disagree": 0}, "mean_difference": -0.085, "mean_absolute_difference_as_percent_of_the_mean_size": 6.9, "mean_absolute_difference_in_changes_between_members_as_percent_of_their_mean_size": 1.5}}}, {"quantity": "the largest rise on the whole way from the reactants to the products, any desorption included, in eV", "methods_and_checks": [{"for": ["H"], "about": "Plane-wave PAW DFT on slabs in the DFT code, with no zero-point terms. A learned potential proposed the structures, r²SCAN+rVV10 converged them, and any other method is a single point on those. This sort of step hasn't been checked against measurements. Where 17 of our saddles' energies from the gas were set against experiments, mostly for small molecules on silicon and metals, r²SCAN+rVV10 was off by 0.38 eV on average (70% of their mean size), and too low in 16. On the same structures the error was 0.30 eV (55%) in rev-vdW-DF2, 0.28 eV (51%) in RPBE. RPBE has no dispersion term, so can put a state that dispersion binds, as it does a large adsorbed molecule, far too high. The methods' agreement is therefore also counted without it. A value “on a cluster” is a hybrid's on the slab, corrected to the named method on a cluster that is cut from it, and so isn't independent of that hybrid's."}, {"for": ["none"], "about": "Plane-wave PAW DFT on slabs in the DFT code, with no zero-point terms. A learned potential proposed the structures, r²SCAN+rVV10 converged them, and any other method is a single point on those. This sort of step hasn't been checked against measurements. Where 17 of our saddles' energies from the gas were set against experiments, mostly for small molecules on silicon and metals, r²SCAN+rVV10 was off by 0.38 eV on average (70% of their mean size), and too low in 16. On the same structures the error was 0.30 eV (55%) in rev-vdW-DF2, 0.28 eV (51%) in RPBE. RPBE has no dispersion term, so can put a state that dispersion binds, as it does a large adsorbed molecule, far too high. The methods' agreement is therefore also counted without it."}], "members": [{"member": "H", "note": "Its own record lists a doubt.", "r²SCAN+rVV10": 1.56, "CCSD(T) on a cluster": 1.7, "HSE06-D3(BJ)": 1.67, "rev-vdW-DF2": 1.39, "RPBE": 1.48, "ωB97M-V on a cluster": 1.85}, {"member": "none", "note": "Its own record lists a doubt. In its lowest product a fragment is also bonded to a further atom of the surface, and other members may have missed such a form.", "r²SCAN+rVV10": 0.89, "HSE06-D3(BJ)": 0.94, "rev-vdW-DF2": 0.74, "RPBE": 0.8}], "agreement": {"margin": 0.03, "all methods but CCSD(T) on a cluster and RPBE and ωB97M-V on a cluster": {"on_each_member's_sign": {"agree": 2, "disagree": 0}, "on_each_pair's_order": {"agree": 1, "disagree": 0}}, "all methods": {"on_each_member's_sign": {"agree": 2, "disagree": 0}, "on_each_pair's_order": {"agree": 1, "disagree": 0}}, "HSE06-D3(BJ) against r²SCAN+rVV10": {"on_each_member's_sign": {"agree": 2, "disagree": 0}, "on_each_pair's_order": {"agree": 1, "disagree": 0}, "mean_difference": 0.08, "mean_absolute_difference_as_percent_of_the_mean_size": 6.5, "mean_absolute_difference_in_changes_between_members_as_percent_of_their_mean_size": 9.0}, "rev-vdW-DF2 against r²SCAN+rVV10": {"on_each_member's_sign": {"agree": 2, "disagree": 0}, "on_each_pair's_order": {"agree": 1, "disagree": 0}, "mean_difference": -0.16, "mean_absolute_difference_as_percent_of_the_mean_size": 13.1, "mean_absolute_difference_in_changes_between_members_as_percent_of_their_mean_size": 3.0}, "RPBE against r²SCAN+rVV10": {"on_each_member's_sign": {"agree": 2, "disagree": 0}, "on_each_pair's_order": {"agree": 1, "disagree": 0}, "mean_difference": -0.085, "mean_absolute_difference_as_percent_of_the_mean_size": 6.9, "mean_absolute_difference_in_changes_between_members_as_percent_of_their_mean_size": 1.5}}}, {"quantity": "the reaction energy, in eV", "methods_and_checks": [{"for": ["H"], "about": "Plane-wave PAW DFT on slabs in the DFT code, with no zero-point terms. A learned potential proposed the structures, r²SCAN+rVV10 converged them, and any other method is a single point on those. This sort of step hasn't been checked against measurements. Where 17 of our saddles' energies from the gas were set against experiments, mostly for small molecules on silicon and metals, r²SCAN+rVV10 was off by 0.38 eV on average (70% of their mean size), and too low in 16. On the same structures the error was 0.30 eV (55%) in rev-vdW-DF2, 0.28 eV (51%) in RPBE. RPBE has no dispersion term, so can put a state that dispersion binds, as it does a large adsorbed molecule, far too high. The methods' agreement is therefore also counted without it. A value “on a cluster” is a hybrid's on the slab, corrected to the named method on a cluster that is cut from it, and so isn't independent of that hybrid's."}, {"for": ["none"], "about": "Plane-wave PAW DFT on slabs in the DFT code, with no zero-point terms. A learned potential proposed the structures, r²SCAN+rVV10 converged them, and any other method is a single point on those. This sort of step hasn't been checked against measurements. Where 17 of our saddles' energies from the gas were set against experiments, mostly for small molecules on silicon and metals, r²SCAN+rVV10 was off by 0.38 eV on average (70% of their mean size), and too low in 16. On the same structures the error was 0.30 eV (55%) in rev-vdW-DF2, 0.28 eV (51%) in RPBE. RPBE has no dispersion term, so can put a state that dispersion binds, as it does a large adsorbed molecule, far too high. The methods' agreement is therefore also counted without it."}], "members": [{"member": "H", "note": "Its own record lists a doubt.", "r²SCAN+rVV10": 0.05, "CCSD(T) on a cluster": -0.05, "HSE06-D3(BJ)": 0.07, "rev-vdW-DF2": -0.18, "RPBE": -0.19, "ωB97M-V on a cluster": 0.15}, {"member": "none", "note": "Its own record lists a doubt. In its lowest product a fragment is also bonded to a further atom of the surface, and other members may have missed such a form.", "r²SCAN+rVV10": 0.0, "HSE06-D3(BJ)": 0.0, "rev-vdW-DF2": -0.22, "RPBE": -0.23}], "agreement": {"margin": 0.03, "all methods but CCSD(T) on a cluster and RPBE and ωB97M-V on a cluster": {"on_each_member's_sign": {"agree": 0, "disagree": 1, "too_close_to_tell": 1}, "on_each_pair's_order": {"agree": 1, "disagree": 0}}, "all methods": {"on_each_member's_sign": {"agree": 0, "disagree": 1, "too_close_to_tell": 1}, "on_each_pair's_order": {"agree": 1, "disagree": 0}}, "HSE06-D3(BJ) against r²SCAN+rVV10": {"on_each_member's_sign": {"agree": 1, "disagree": 0, "too_close_to_tell": 1}, "on_each_pair's_order": {"agree": 1, "disagree": 0}, "mean_difference": 0.01, "mean_absolute_difference_as_percent_of_the_mean_size": null, "mean_absolute_difference_in_changes_between_members_as_percent_of_their_mean_size": 40.0}, "rev-vdW-DF2 against r²SCAN+rVV10": {"on_each_member's_sign": {"agree": 0, "disagree": 1, "too_close_to_tell": 1}, "on_each_pair's_order": {"agree": 1, "disagree": 0}, "mean_difference": -0.225, "mean_absolute_difference_as_percent_of_the_mean_size": null, "mean_absolute_difference_in_changes_between_members_as_percent_of_their_mean_size": 20.0}, "RPBE against r²SCAN+rVV10": {"on_each_member's_sign": {"agree": 0, "disagree": 1, "too_close_to_tell": 1}, "on_each_pair's_order": {"agree": 1, "disagree": 0}, "mean_difference": -0.235, "mean_absolute_difference_as_percent_of_the_mean_size": null, "mean_absolute_difference_in_changes_between_members_as_percent_of_their_mean_size": 20.0}}}]}